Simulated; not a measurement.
{"series": "interstitial In in a stack of amorphous HfO₂ on amorphous InGaZn₄O₇, by its depth at interface 1, amorphous InGaZn₄O₇ under amorphous HfO₂", "what_changes": "its depth, and with it the local bonds and strain, and the potential of any built-in field, which in a glass is an accident of this small cell", "about": "These values are gathered from the members' own records, and the series may have further members that aren't given here. A pair of members is compared in the methods that have both. The methods disagree on it if two put it in opposite orders, each by more than any stated margin, and it's otherwise too close to tell if one is within that margin. Signs are counted likewise. A percentage is null where the mean size is within the margin. Agreement between methods doesn't show that they're right.", "quantities": [{"quantity": "the formation energy of charge +3, in eV, with atoms exchanged with their elements and the Fermi level at the valence edge of amorphous InGaZn₄O₇", "methods_and_checks": ["Plane-wave PAW DFT, with waves that fade out about a cutoff of 510 eV and end at 561, the one k-point (¼, ¼, ¼) and 0.01 eV of Gaussian smearing. The meta-GGA r²SCAN and the screened hybrid HSE06 each relaxed all the atoms, at a fixed lattice. Each cell is a periodic stack of 200 to 350 atoms or so, and a charge's images are corrected for in a model of layered dielectrics. Each charge has the lowest form that a search found near that site with the charge kept at the defect. Where a level lies outside the stack's gap, one of its charges is only metastable, and may lie several eV over a form that gives its carrier to the bands. A layer's band edges are calculated apart, in the same functional on a k-mesh, and lined up by the potential at its inner atoms. They are the bulk material's, and lack a thin layer's confinement, though a monolayer's are those of the lone sheet. A crystal's have r²SCAN's shift from spin–orbit coupling, which nothing else has, and a glass's lie in the tails of its bands. Against 10 measured levels of dangling bonds at Si and SiC under SiO₂, HSE06 was 0.58 eV off on average (28% of the gap). That failed our check, as it did no better between like cases than predicting no change. On Si its +1/0 levels were on average 0.31 eV too low (28%), and its 0/−1 levels 0.13 eV too high (12%). On SiC those of a C adatom over a second-layer C, which may not be the measured centre, were 2.01 eV too high (62%). Against 46 measured levels of main-group defects in bulk crystals, placed in the middle of such stacks' channels, HSE06 gave a value for 43, and was 0.13 eV off on average (7% of the gap). That missed our marks, but beat predicting no change between like cases. Against 24 measured levels of transition metals placed likewise, HSE06 was 0.18 eV off on average (13% of the gap). That passed our check. Against 9 measured levels in insulators, which are less surely assigned, HSE06 gave a value for 7, and was 0.54 eV off on average (8% of the insulator's calculated gap), mostly too low. That missed our marks, but beat predicting no change between like cases. Against 36 measured valence offsets at insulators, HSE06 was 0.73 eV off on average (36% of their size), mostly too low. That missed our marks, but beat predicting no change between like cases. HSE06's isotropic hyperfine couplings were a median of 22% from 9 measured ones. That missed our marks, but beat predicting no change between like cases."], "members": [{"member": "6.8 Å into the amorphous InGaZn₄O₇ from interface 1, amorphous InGaZn₄O₇ under amorphous HfO₂ (started beside O86)", "note": "In HSE06 these atoms have left their sites in the clean stack, by up to 3.7 Å: in charge +3, Zn43 and Zn49. The energies and levels of such a charge include that rearrangement. In HSE06's charge +3 the stack has rebonded well beyond the defect, and an atom over 5 Å away has moved by over 1 Å. Its energy and levels include that rearrangement. In HSE06's charge +3 the added atom has pushed one of the stack's own over 2 Å away. The place given is the added atom's, and the trap may lie several Å from it. In HSE06's charge +3 the atoms that have moved or rebonded reach nearly or right across the cell, so that form may need its own periodic images. ", "HSE06": -7.02, "HISS": -8.93, "r²SCAN": -4.7}, {"member": "4.4 Å into the amorphous InGaZn₄O₇ from interface 1, amorphous InGaZn₄O₇ under amorphous HfO₂ (started beside O84)", "note": "In HSE06 these atoms have left their sites in the clean stack, by up to 2.9 Å: in charge +3, Zn39. The energies and levels of such a charge include that rearrangement. In HSE06's charge +3 the stack has rebonded well beyond the defect, and an atom over 5 Å away has moved by over 1 Å. Its energy and levels include that rearrangement. In HSE06's charge +3 the added atom has pushed one of the stack's own over 2 Å away. The place given is the added atom's, and the trap may lie several Å from it. In HSE06's charge +3 the atoms that have moved or rebonded reach nearly or right across the cell, so that form may need its own periodic images. ", "HSE06": -6.02, "HISS": -7.85, "r²SCAN": -3.65}, {"member": "1.6 Å into the amorphous InGaZn₄O₇ from interface 1, amorphous InGaZn₄O₇ under amorphous HfO₂ (started beside O142)", "note": "In HSE06 these atoms have left their sites in the clean stack, by up to 1.5 Å: in charge +3, Ga6 and O142. The energies and levels of such a charge include that rearrangement. In HSE06's charge +3 the stack has rebonded well beyond the defect, and an atom over 5 Å away has moved by over 1 Å. Its energy and levels include that rearrangement. In HSE06's charge +3 the atoms that have moved or rebonded reach nearly or right across the cell, so that form may need its own periodic images. ", "HSE06": -7.07, "HISS": -9.02, "r²SCAN": -4.59}, {"member": "2.9 Å into the amorphous HfO₂ from interface 1, amorphous InGaZn₄O₇ under amorphous HfO₂ (started beside O236)", "note": "A cell of twice the area moves HSE06's energy of charge +3 by +0.23 eV, so the values aren't converged to better than that. In a cell of twice the area, charge +3 and +2 relaxed to other bonds, which is part of its change there.", "HSE06": -8.43, "HISS": -10.45, "r²SCAN": -6.06}, {"member": "2.9 Å into the amorphous HfO₂ from interface 1, amorphous InGaZn₄O₇ under amorphous HfO₂ (started beside O238)", "note": "In HSE06 these atoms have left their sites in the clean stack, by up to 2.3 Å: in charge +3, Hf154; in charge +2, Ga6, O131, O201 and O238; in charge +1, Ga6, O131 and O201. The energies and levels of such a charge include that rearrangement. In charge +3 and +1 the atoms ended in different forms in HSE06 and r²SCAN, so part of their difference is one of structure. In HSE06's charge +2 and +1 the stack has rebonded well beyond the defect, and an atom over 5 Å away has moved by over 1 Å. Its energy and levels include that rearrangement. In HSE06's charge +2 and +1 the added atom has pushed one of the stack's own over 2 Å away. The place given is the added atom's, and the trap may lie several Å from it. In HSE06's charge +3, +2 and +1 the atoms that have moved or rebonded reach nearly or right across the cell, so that form may need its own periodic images. "}, {"member": "5.8 Å into the amorphous HfO₂ from interface 1, amorphous InGaZn₄O₇ under amorphous HfO₂ (started beside O96)", "note": "In HSE06's charge +2 the atoms that have moved or rebonded reach nearly or right across the cell, so that form may need its own periodic images. A cell of twice the area gave no check of it.", "HSE06": -7.68, "HISS": -9.56, "r²SCAN": -5.44}]}, {"quantity": "the formation energy of charge +1, in eV, with atoms exchanged with their elements and the Fermi level at the valence edge of amorphous InGaZn₄O₇", "methods_and_checks": ["Plane-wave PAW DFT, with waves that fade out about a cutoff of 510 eV and end at 561, the one k-point (¼, ¼, ¼) and 0.01 eV of Gaussian smearing. The meta-GGA r²SCAN and the screened hybrid HSE06 each relaxed all the atoms, at a fixed lattice. Each cell is a periodic stack of 200 to 350 atoms or so, and a charge's images are corrected for in a model of layered dielectrics. Each charge has the lowest form that a search found near that site with the charge kept at the defect. Where a level lies outside the stack's gap, one of its charges is only metastable, and may lie several eV over a form that gives its carrier to the bands. A layer's band edges are calculated apart, in the same functional on a k-mesh, and lined up by the potential at its inner atoms. They are the bulk material's, and lack a thin layer's confinement, though a monolayer's are those of the lone sheet. A crystal's have r²SCAN's shift from spin–orbit coupling, which nothing else has, and a glass's lie in the tails of its bands. Against 10 measured levels of dangling bonds at Si and SiC under SiO₂, HSE06 was 0.58 eV off on average (28% of the gap). That failed our check, as it did no better between like cases than predicting no change. On Si its +1/0 levels were on average 0.31 eV too low (28%), and its 0/−1 levels 0.13 eV too high (12%). On SiC those of a C adatom over a second-layer C, which may not be the measured centre, were 2.01 eV too high (62%). Against 46 measured levels of main-group defects in bulk crystals, placed in the middle of such stacks' channels, HSE06 gave a value for 43, and was 0.13 eV off on average (7% of the gap). That missed our marks, but beat predicting no change between like cases. Against 24 measured levels of transition metals placed likewise, HSE06 was 0.18 eV off on average (13% of the gap). That passed our check. Against 9 measured levels in insulators, which are less surely assigned, HSE06 gave a value for 7, and was 0.54 eV off on average (8% of the insulator's calculated gap), mostly too low. That missed our marks, but beat predicting no change between like cases. Against 36 measured valence offsets at insulators, HSE06 was 0.73 eV off on average (36% of their size), mostly too low. That missed our marks, but beat predicting no change between like cases. HSE06's isotropic hyperfine couplings were a median of 22% from 9 measured ones. That missed our marks, but beat predicting no change between like cases."], "members": [{"member": "0.4 Å into the amorphous HfO₂ from interface 1, amorphous InGaZn₄O₇ under amorphous HfO₂ (started beside O238)", "note": "In HSE06 these atoms have left their sites in the clean stack, by up to 2.3 Å: in charge +3, Hf154; in charge +2, Ga6, O131, O201 and O238; in charge +1, Ga6, O131 and O201. The energies and levels of such a charge include that rearrangement. In charge +3 and +1 the atoms ended in different forms in HSE06 and r²SCAN, so part of their difference is one of structure. In HSE06's charge +2 and +1 the stack has rebonded well beyond the defect, and an atom over 5 Å away has moved by over 1 Å. Its energy and levels include that rearrangement. In HSE06's charge +2 and +1 the added atom has pushed one of the stack's own over 2 Å away. The place given is the added atom's, and the trap may lie several Å from it. In HSE06's charge +3, +2 and +1 the atoms that have moved or rebonded reach nearly or right across the cell, so that form may need its own periodic images. ", "HSE06": -0.37, "HISS": -1.09, "r²SCAN": 0.36}, {"member": "2.7 Å into the amorphous HfO₂ from interface 1, amorphous InGaZn₄O₇ under amorphous HfO₂ (started beside O236)", "note": "A cell of twice the area moves HSE06's energy of charge +3 by +0.23 eV, so the values aren't converged to better than that. In a cell of twice the area, charge +3 and +2 relaxed to other bonds, which is part of its change there.", "HISS": -1.77}, {"member": "6.0 Å into the amorphous HfO₂ from interface 1, amorphous InGaZn₄O₇ under amorphous HfO₂ (started beside O96)", "note": "In HSE06's charge +2 the atoms that have moved or rebonded reach nearly or right across the cell, so that form may need its own periodic images. A cell of twice the area gave no check of it.", "HSE06": -0.34, "HISS": -0.91, "r²SCAN": 0.15}]}, {"quantity": "the level +2/+1, in eV over the valence edge of amorphous InGaZn₄O₇", "methods_and_checks": ["Plane-wave PAW DFT, with waves that fade out about a cutoff of 510 eV and end at 561, the one k-point (¼, ¼, ¼) and 0.01 eV of Gaussian smearing. The meta-GGA r²SCAN and the screened hybrid HSE06 each relaxed all the atoms, at a fixed lattice. Each cell is a periodic stack of 200 to 350 atoms or so, and a charge's images are corrected for in a model of layered dielectrics. Each charge has the lowest form that a search found near that site with the charge kept at the defect. Where a level lies outside the stack's gap, one of its charges is only metastable, and may lie several eV over a form that gives its carrier to the bands. A layer's band edges are calculated apart, in the same functional on a k-mesh, and lined up by the potential at its inner atoms. They are the bulk material's, and lack a thin layer's confinement, though a monolayer's are those of the lone sheet. A crystal's have r²SCAN's shift from spin–orbit coupling, which nothing else has, and a glass's lie in the tails of its bands. Against 10 measured levels of dangling bonds at Si and SiC under SiO₂, HSE06 was 0.58 eV off on average (28% of the gap). That failed our check, as it did no better between like cases than predicting no change. On Si its +1/0 levels were on average 0.31 eV too low (28%), and its 0/−1 levels 0.13 eV too high (12%). On SiC those of a C adatom over a second-layer C, which may not be the measured centre, were 2.01 eV too high (62%). Against 46 measured levels of main-group defects in bulk crystals, placed in the middle of such stacks' channels, HSE06 gave a value for 43, and was 0.13 eV off on average (7% of the gap). That missed our marks, but beat predicting no change between like cases. Against 24 measured levels of transition metals placed likewise, HSE06 was 0.18 eV off on average (13% of the gap). That passed our check. Against 9 measured levels in insulators, which are less surely assigned, HSE06 gave a value for 7, and was 0.54 eV off on average (8% of the insulator's calculated gap), mostly too low. That missed our marks, but beat predicting no change between like cases. Against 36 measured valence offsets at insulators, HSE06 was 0.73 eV off on average (36% of their size), mostly too low. That missed our marks, but beat predicting no change between like cases. HSE06's isotropic hyperfine couplings were a median of 22% from 9 measured ones. That missed our marks, but beat predicting no change between like cases."], "members": [{"member": "in charge +2, 0.6 Å into the amorphous HfO₂ from interface 1, amorphous InGaZn₄O₇ under amorphous HfO₂; in charge +1, 0.4 Å into the amorphous HfO₂ from interface 1, amorphous InGaZn₄O₇ under amorphous HfO₂ (started beside O238)", "note": "In HSE06 these two charges are never the lowest together. In HSE06 these atoms have left their sites in the clean stack, by up to 2.3 Å: in charge +3, Hf154; in charge +2, Ga6, O131, O201 and O238; in charge +1, Ga6, O131 and O201. The energies and levels of such a charge include that rearrangement. In charge +3 and +1 the atoms ended in different forms in HSE06 and r²SCAN, so part of their difference is one of structure. In HSE06's charge +2 and +1 the stack has rebonded well beyond the defect, and an atom over 5 Å away has moved by over 1 Å. Its energy and levels include that rearrangement. In HSE06's charge +2 and +1 the added atom has pushed one of the stack's own over 2 Å away. The place given is the added atom's, and the trap may lie several Å from it. In HSE06's charge +3, +2 and +1 the atoms that have moved or rebonded reach nearly or right across the cell, so that form may need its own periodic images. ", "HSE06": 2.52, "HISS": 3.11, "TASK": 2.18, "r²SCAN": 1.81}, {"member": "in charge +2, 2.9 Å into the amorphous HfO₂ from interface 1, amorphous InGaZn₄O₇ under amorphous HfO₂; in charge +1, 2.7 Å into the amorphous HfO₂ from interface 1, amorphous InGaZn₄O₇ under amorphous HfO₂ (started beside O236)", "note": "In HSE06 these two charges are never the lowest together. A cell of twice the area moves HSE06's energy of charge +3 by +0.23 eV, so the values aren't converged to better than that. In a cell of twice the area, charge +3 and +2 relaxed to other bonds, which is part of its change there.", "HSE06": 2.61, "HISS": 3.21, "TASK": 1.98, "r²SCAN": 1.77}, {"member": "in charge +2, 5.8 Å into the amorphous HfO₂ from interface 1, amorphous InGaZn₄O₇ under amorphous HfO₂; in charge +1, 6.0 Å into the amorphous HfO₂ from interface 1, amorphous InGaZn₄O₇ under amorphous HfO₂ (started beside O96)", "note": "In HSE06 these two charges are never the lowest together. In HSE06's charge +2 the atoms that have moved or rebonded reach nearly or right across the cell, so that form may need its own periodic images. A cell of twice the area gave no check of it.", "HSE06": 3.35, "HISS": 4.01, "TASK": 2.58}], "agreement": {"margin": 0.05, "HISS against HSE06": {"on_each_member's_sign": {"agree": 3, "disagree": 0}, "on_each_pair's_order": {"agree": 3, "disagree": 0}, "mean_difference": 0.617, "mean_absolute_difference_as_percent_of_the_mean_size": 21.8, "mean_absolute_difference_in_changes_between_members_as_percent_of_their_mean_size": 8.4}, "TASK against HSE06": {"on_each_member's_sign": {"agree": 3, "disagree": 0}, "on_each_pair's_order": {"agree": 2, "disagree": 1}, "mean_difference": -0.58, "mean_absolute_difference_as_percent_of_the_mean_size": 20.5, "mean_absolute_difference_in_changes_between_members_as_percent_of_their_mean_size": 51.8}, "r²SCAN against HSE06": {"on_each_member's_sign": {"agree": 2, "disagree": 0}, "on_each_pair's_order": {"agree": 0, "disagree": 0, "too_close_to_tell": 1}, "mean_difference": -0.775, "mean_absolute_difference_as_percent_of_the_mean_size": 30.2, "mean_absolute_difference_in_changes_between_members_as_percent_of_their_mean_size": 144.4}}}, {"quantity": "the formation energy of charge +2, in eV, with atoms exchanged with their elements and the Fermi level at the valence edge of amorphous InGaZn₄O₇", "methods_and_checks": ["Plane-wave PAW DFT, with waves that fade out about a cutoff of 510 eV and end at 561, the one k-point (¼, ¼, ¼) and 0.01 eV of Gaussian smearing. The meta-GGA r²SCAN and the screened hybrid HSE06 each relaxed all the atoms, at a fixed lattice. Each cell is a periodic stack of 200 to 350 atoms or so, and a charge's images are corrected for in a model of layered dielectrics. Each charge has the lowest form that a search found near that site with the charge kept at the defect. Where a level lies outside the stack's gap, one of its charges is only metastable, and may lie several eV over a form that gives its carrier to the bands. A layer's band edges are calculated apart, in the same functional on a k-mesh, and lined up by the potential at its inner atoms. They are the bulk material's, and lack a thin layer's confinement, though a monolayer's are those of the lone sheet. A crystal's have r²SCAN's shift from spin–orbit coupling, which nothing else has, and a glass's lie in the tails of its bands. Against 10 measured levels of dangling bonds at Si and SiC under SiO₂, HSE06 was 0.58 eV off on average (28% of the gap). That failed our check, as it did no better between like cases than predicting no change. On Si its +1/0 levels were on average 0.31 eV too low (28%), and its 0/−1 levels 0.13 eV too high (12%). On SiC those of a C adatom over a second-layer C, which may not be the measured centre, were 2.01 eV too high (62%). Against 46 measured levels of main-group defects in bulk crystals, placed in the middle of such stacks' channels, HSE06 gave a value for 43, and was 0.13 eV off on average (7% of the gap). That missed our marks, but beat predicting no change between like cases. Against 24 measured levels of transition metals placed likewise, HSE06 was 0.18 eV off on average (13% of the gap). That passed our check. Against 9 measured levels in insulators, which are less surely assigned, HSE06 gave a value for 7, and was 0.54 eV off on average (8% of the insulator's calculated gap), mostly too low. That missed our marks, but beat predicting no change between like cases. Against 36 measured valence offsets at insulators, HSE06 was 0.73 eV off on average (36% of their size), mostly too low. That missed our marks, but beat predicting no change between like cases. HSE06's isotropic hyperfine couplings were a median of 22% from 9 measured ones. That missed our marks, but beat predicting no change between like cases."], "members": [{"member": "0.6 Å into the amorphous HfO₂ from interface 1, amorphous InGaZn₄O₇ under amorphous HfO₂ (started beside O238)", "note": "In HSE06 these atoms have left their sites in the clean stack, by up to 2.3 Å: in charge +3, Hf154; in charge +2, Ga6, O131, O201 and O238; in charge +1, Ga6, O131 and O201. The energies and levels of such a charge include that rearrangement. In charge +3 and +1 the atoms ended in different forms in HSE06 and r²SCAN, so part of their difference is one of structure. In HSE06's charge +2 and +1 the stack has rebonded well beyond the defect, and an atom over 5 Å away has moved by over 1 Å. Its energy and levels include that rearrangement. In HSE06's charge +2 and +1 the added atom has pushed one of the stack's own over 2 Å away. The place given is the added atom's, and the trap may lie several Å from it. In HSE06's charge +3, +2 and +1 the atoms that have moved or rebonded reach nearly or right across the cell, so that form may need its own periodic images. ", "HSE06": -2.89, "HISS": -4.2, "r²SCAN": -1.45}, {"member": "2.9 Å into the amorphous HfO₂ from interface 1, amorphous InGaZn₄O₇ under amorphous HfO₂ (started beside O236)", "note": "A cell of twice the area moves HSE06's energy of charge +3 by +0.23 eV, so the values aren't converged to better than that. In a cell of twice the area, charge +3 and +2 relaxed to other bonds, which is part of its change there.", "HSE06": -3.77, "HISS": -4.98, "r²SCAN": -2.44}, {"member": "5.8 Å into the amorphous HfO₂ from interface 1, amorphous InGaZn₄O₇ under amorphous HfO₂ (started beside O96)", "note": "In HSE06's charge +2 the atoms that have moved or rebonded reach nearly or right across the cell, so that form may need its own periodic images. A cell of twice the area gave no check of it.", "HSE06": -3.69}]}, {"quantity": "the level +3/+1, in eV over the valence edge of amorphous InGaZn₄O₇", "methods_and_checks": ["Plane-wave PAW DFT, with waves that fade out about a cutoff of 510 eV and end at 561, the one k-point (¼, ¼, ¼) and 0.01 eV of Gaussian smearing. The meta-GGA r²SCAN and the screened hybrid HSE06 each relaxed all the atoms, at a fixed lattice. Each cell is a periodic stack of 200 to 350 atoms or so, and a charge's images are corrected for in a model of layered dielectrics. Each charge has the lowest form that a search found near that site with the charge kept at the defect. Where a level lies outside the stack's gap, one of its charges is only metastable, and may lie several eV over a form that gives its carrier to the bands. A layer's band edges are calculated apart, in the same functional on a k-mesh, and lined up by the potential at its inner atoms. They are the bulk material's, and lack a thin layer's confinement, though a monolayer's are those of the lone sheet. A crystal's have r²SCAN's shift from spin–orbit coupling, which nothing else has, and a glass's lie in the tails of its bands. Against 10 measured levels of dangling bonds at Si and SiC under SiO₂, HSE06 was 0.58 eV off on average (28% of the gap). That failed our check, as it did no better between like cases than predicting no change. On Si its +1/0 levels were on average 0.31 eV too low (28%), and its 0/−1 levels 0.13 eV too high (12%). On SiC those of a C adatom over a second-layer C, which may not be the measured centre, were 2.01 eV too high (62%). Against 46 measured levels of main-group defects in bulk crystals, placed in the middle of such stacks' channels, HSE06 gave a value for 43, and was 0.13 eV off on average (7% of the gap). That missed our marks, but beat predicting no change between like cases. Against 24 measured levels of transition metals placed likewise, HSE06 was 0.18 eV off on average (13% of the gap). That passed our check. Against 9 measured levels in insulators, which are less surely assigned, HSE06 gave a value for 7, and was 0.54 eV off on average (8% of the insulator's calculated gap), mostly too low. That missed our marks, but beat predicting no change between like cases. Against 36 measured valence offsets at insulators, HSE06 was 0.73 eV off on average (36% of their size), mostly too low. That missed our marks, but beat predicting no change between like cases. HSE06's isotropic hyperfine couplings were a median of 22% from 9 measured ones. That missed our marks, but beat predicting no change between like cases."], "members": [{"member": "in charge +3, 2.9 Å into the amorphous HfO₂ from interface 1, amorphous InGaZn₄O₇ under amorphous HfO₂; in charge +1, 0.4 Å into the amorphous HfO₂ from interface 1, amorphous InGaZn₄O₇ under amorphous HfO₂ (started beside O238)", "note": "In HSE06 these atoms have left their sites in the clean stack, by up to 2.3 Å: in charge +3, Hf154; in charge +2, Ga6, O131, O201 and O238; in charge +1, Ga6, O131 and O201. The energies and levels of such a charge include that rearrangement. In charge +3 and +1 the atoms ended in different forms in HSE06 and r²SCAN, so part of their difference is one of structure. In HSE06's charge +2 and +1 the stack has rebonded well beyond the defect, and an atom over 5 Å away has moved by over 1 Å. Its energy and levels include that rearrangement. In HSE06's charge +2 and +1 the added atom has pushed one of the stack's own over 2 Å away. The place given is the added atom's, and the trap may lie several Å from it. In HSE06's charge +3, +2 and +1 the atoms that have moved or rebonded reach nearly or right across the cell, so that form may need its own periodic images. "}, {"member": "in charge +3, 2.9 Å into the amorphous HfO₂ from interface 1, amorphous InGaZn₄O₇ under amorphous HfO₂; in charge +1, 2.7 Å into the amorphous HfO₂ from interface 1, amorphous InGaZn₄O₇ under amorphous HfO₂ (started beside O236)", "note": "A cell of twice the area moves HSE06's energy of charge +3 by +0.23 eV, so the values aren't converged to better than that. In a cell of twice the area, charge +3 and +2 relaxed to other bonds, which is part of its change there.", "HSE06": 3.64, "HISS": 4.34, "TASK": 2.87, "r²SCAN": 2.69}, {"member": "in charge +3, 5.8 Å into the amorphous HfO₂ from interface 1, amorphous InGaZn₄O₇ under amorphous HfO₂; in charge +1, 6.0 Å into the amorphous HfO₂ from interface 1, amorphous InGaZn₄O₇ under amorphous HfO₂ (started beside O96)", "note": "In HSE06's charge +2 the atoms that have moved or rebonded reach nearly or right across the cell, so that form may need its own periodic images. A cell of twice the area gave no check of it.", "HSE06": 3.67, "HISS": 4.33, "r²SCAN": 2.79}]}, {"quantity": "the level +3/+2, in eV over the valence edge of amorphous InGaZn₄O₇", "methods_and_checks": ["Plane-wave PAW DFT, with waves that fade out about a cutoff of 510 eV and end at 561, the one k-point (¼, ¼, ¼) and 0.01 eV of Gaussian smearing. The meta-GGA r²SCAN and the screened hybrid HSE06 each relaxed all the atoms, at a fixed lattice. Each cell is a periodic stack of 200 to 350 atoms or so, and a charge's images are corrected for in a model of layered dielectrics. Each charge has the lowest form that a search found near that site with the charge kept at the defect. Where a level lies outside the stack's gap, one of its charges is only metastable, and may lie several eV over a form that gives its carrier to the bands. A layer's band edges are calculated apart, in the same functional on a k-mesh, and lined up by the potential at its inner atoms. They are the bulk material's, and lack a thin layer's confinement, though a monolayer's are those of the lone sheet. A crystal's have r²SCAN's shift from spin–orbit coupling, which nothing else has, and a glass's lie in the tails of its bands. Against 10 measured levels of dangling bonds at Si and SiC under SiO₂, HSE06 was 0.58 eV off on average (28% of the gap). That failed our check, as it did no better between like cases than predicting no change. On Si its +1/0 levels were on average 0.31 eV too low (28%), and its 0/−1 levels 0.13 eV too high (12%). On SiC those of a C adatom over a second-layer C, which may not be the measured centre, were 2.01 eV too high (62%). Against 46 measured levels of main-group defects in bulk crystals, placed in the middle of such stacks' channels, HSE06 gave a value for 43, and was 0.13 eV off on average (7% of the gap). That missed our marks, but beat predicting no change between like cases. Against 24 measured levels of transition metals placed likewise, HSE06 was 0.18 eV off on average (13% of the gap). That passed our check. Against 9 measured levels in insulators, which are less surely assigned, HSE06 gave a value for 7, and was 0.54 eV off on average (8% of the insulator's calculated gap), mostly too low. That missed our marks, but beat predicting no change between like cases. Against 36 measured valence offsets at insulators, HSE06 was 0.73 eV off on average (36% of their size), mostly too low. That missed our marks, but beat predicting no change between like cases. HSE06's isotropic hyperfine couplings were a median of 22% from 9 measured ones. That missed our marks, but beat predicting no change between like cases."], "members": [{"member": "in charge +3, 2.9 Å into the amorphous HfO₂ from interface 1, amorphous InGaZn₄O₇ under amorphous HfO₂; in charge +2, 0.6 Å into the amorphous HfO₂ from interface 1, amorphous InGaZn₄O₇ under amorphous HfO₂ (started beside O238)", "note": "In HSE06 these two charges are never the lowest together. In HSE06 these atoms have left their sites in the clean stack, by up to 2.3 Å: in charge +3, Hf154; in charge +2, Ga6, O131, O201 and O238; in charge +1, Ga6, O131 and O201. The energies and levels of such a charge include that rearrangement. In charge +3 and +1 the atoms ended in different forms in HSE06 and r²SCAN, so part of their difference is one of structure. In HSE06's charge +2 and +1 the stack has rebonded well beyond the defect, and an atom over 5 Å away has moved by over 1 Å. Its energy and levels include that rearrangement. In HSE06's charge +2 and +1 the added atom has pushed one of the stack's own over 2 Å away. The place given is the added atom's, and the trap may lie several Å from it. In HSE06's charge +3, +2 and +1 the atoms that have moved or rebonded reach nearly or right across the cell, so that form may need its own periodic images. "}, {"member": "in charge +3, 2.9 Å into the amorphous HfO₂ from interface 1, amorphous InGaZn₄O₇ under amorphous HfO₂; in charge +2, 2.9 Å into the amorphous HfO₂ from interface 1, amorphous InGaZn₄O₇ under amorphous HfO₂ (started beside O236)", "note": "In HSE06 these two charges are never the lowest together. A cell of twice the area moves HSE06's energy of charge +3 by +0.23 eV, so the values aren't converged to better than that. In a cell of twice the area, charge +3 and +2 relaxed to other bonds, which is part of its change there.", "HSE06": 4.66, "HISS": 5.47, "TASK": 3.76, "r²SCAN": 3.62}, {"member": "in charge +3, 5.8 Å into the amorphous HfO₂ from interface 1, amorphous InGaZn₄O₇ under amorphous HfO₂; in charge +2, 5.8 Å into the amorphous HfO₂ from interface 1, amorphous InGaZn₄O₇ under amorphous HfO₂ (started beside O96)", "note": "In HSE06 these two charges are never the lowest together. In HSE06's charge +2 the atoms that have moved or rebonded reach nearly or right across the cell, so that form may need its own periodic images. A cell of twice the area gave no check of it.", "HSE06": 3.99, "HISS": 4.64, "TASK": 3.53}]}]}